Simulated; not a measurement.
{"formula": "Sr8ZnGa2", "space_group": "C2/m", "property": "magnetic ground state among collinear orders", "method": {"name": "r²SCAN", "program": "dft", "known_error": "On metals with no moment on V to Ni or in an f shell in our tests, it told rightly whether a magnet has a net moment or is an antiferromagnet in 4 of 7, gave moments to 7 of 18 that have no magnetic order, and made weak magnets' moments several times too large. Its competing phases and elements may have used any of our builds. Put on one zero, their energies agreed within 0.13 meV per atom in nine of ten, but about one magnetic run in fifty ended in another state."}, "notes": ["The moments are spins alone, and a site's is that within a sphere whose radius is about 0.4 of its atom's shortest bond.", "A label such as Sr1 counts that element's sites, in the structure's order.", "The polarisation is averaged over about 0.1 eV."], "caution": "Some of these results are doubtful; see the notes after them.", "structure": {"cell": {"a": 20.401, "b": 5.59, "c": 7.883, "beta": 107.63}, "sites": [["Sr", "4i", 0.0968, 0, 0.4454], ["Sr", "4i", 0.17, 0, 0.9643], ["Sr", "4i", 0.293, 0, 0.6804], ["Sr", "4i", 0.4638, 0, 0.2043], ["Zn", "2a", 0, 0, 0], ["Ga", "4i", 0.3151, 0, 0.2927]], "relaxed_in": "r²SCAN", "starting_structure": "a calculated one from the Alexandria database"}, "values": {"magnetic_order": "ferromagnetic", "kind_of_order_is_decided_in_this_method": false, "net_moment_μB_per_formula_unit": 0.38, "magnetisation_T": 0.01, "site_moments_μB": {"Sr1": 0.04, "Zn": -0.17, "Ga": -0.07}, "spin_polarisation_at_fermi_level_percent": 53, "list_of_orders": [{"order": "parallel spins", "energy_meV_per_magnetic_atom": 0}, {"order": "no moments", "energy_meV_per_magnetic_atom": 16.4}]}, "ground_state": {"method": "r²SCAN", "program": "dft", "energy_above_hull_meV_per_atom": 28}, "notes_on_the_results": {"notes": ["By their coarse meshes of k-points, the list's energies can be several meV off.", "The magnetic order is undecided, since a rougher run with opposed spins, which are slight within the atomic spheres, ended near or below parallel spins and wasn't followed up. The values are for the lowest of the other states. DFT often gives a metal weak moments that the real one lacks, so this one's may not be real.", "No state is clearly lower than this one, of those found from eight collinear starts. The list's distances and energies, per Zn, are from rougher runs with fewer k-points, on the structure relaxed from parallel spins. With the two compared states relaxed and with the full k-points, the best other state lies 20 meV per Zn higher. One rougher run, whose opposed spins are slight within the atomic spheres, ended 0.4 meV per Zn below parallel spins, and isn't counted among the other states. So parallel spins may lead by less or not at all."]}}